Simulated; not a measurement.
{"formula": "La5Cu2Bi", "space_group": "I4/mcm", "property": "Bader charges", "method": {"name": "r²SCAN, with Bader's analysis of the density", "program": "our DFT code", "known_error": "In our tests on over 100 crystals, our DFT code's and VASP's mean charges of an element differed by 0.01 e in the median, and by about 0.3 e at most, in perchlorates, where our DFT code's match a calculation with all the electrons."}, "notes": ["Sites are numbered by element in the order of the structure's list, and are given only where an element's atoms differ by 0.05 e or more.", "A Bader charge is not an oxidation state: in a salt it's usually smaller, and in an alloy it also counts how the atoms share the space.", "Our own script averages the atoms' charges, and gives any maximum of the density on a bond between two like atoms of a non-metal or metalloid to those atoms.", "Electrons between the atoms, as in an electride, count as an atom's unless the density has a maximum there.", "The values leave out spin–orbit coupling."], "caution": "The crystal's structure or ground state is in some doubt; see the notes after the results.", "values": {"mean_charges_e": {"La": 0.95, "Cu": -1.51, "Bi": -1.75}, "charges_of_unlike_sites_e": {"La1": 1.02, "La2": 0.94}, "mean_basin_volumes_Å3": {"La": 28.4, "Cu": 27.6, "Bi": 43.5}}, "structure": {"cell": {"a": 8.448, "c": 13.476}, "sites": [["La", "4c", 0, 0, 0], ["La", "16l", 0.1503, 0.6503, 0.1394], ["Cu", "8h", 0.3607, 0.8607, 0], ["Bi", "4a", 0, 0, 0.25]], "relaxed_in": "r²SCAN", "starting_structure": "a calculated one from the Alexandria database"}, "ground_state": {"method": "r²SCAN", "program": "our DFT code", "energy_above_hull_meV_per_atom": 42, "magnetic_order": "ferromagnetic"}, "notes_on_the_results": {"notes": ["The remaining notes are on the crystal's structure and ground state.", "DFT often gives a metal weak moments that the real one lacks, so this one's may not be real."]}, "run_times": {"this_property": ["Our DFT code, r²SCAN single point with Bader charges (16 atoms, 200 k-points, spin-polarised): 68 s on 16 vCPUs (AMD EPYC)."]}}